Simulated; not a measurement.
{"formula": "K2Ce2CrSe6", "space_group": "C2/m", "property": "magnetic ground state among collinear orders", "method": {"name": "r²SCAN+rVV10", "program": "dft", "known_error": "On compounds of Ce, Yb and the actinides in our tests, it told rightly whether a magnet has a net moment or is an antiferromagnet in 29 of 41, and gave moments to 30 of 43 that have no magnetic order. Its competing phases and elements may have used any of our builds. Put on one zero, their energies agreed within 0.13 meV per atom in nine of ten, but about one magnetic run in fifty ended in another state."}, "notes": ["The moments are spins alone, and a site's is that within a sphere whose radius is about 0.4 of its atom's shortest bond.", "A label such as Se1 counts that element's sites, in the structure's order.", "The polarisation is averaged over about 0.1 eV.", "r²SCAN leaves the 4f electron of trivalent Ce at the Fermi level, which can make an insulator a metal. A partly filled 4f shell has several states in r²SCAN, and a calculation can end in one that is up to 0.1 eV per atom above the lowest.", "Without a U, r²SCAN+rVV10 can turn an insulating sulfide or selenide with moments into a metal, as r²SCAN did GaV₄S₈ in our tests, though most such metals had no gap in HSE06 either.", "r²SCAN+rVV10 can give a metal moments that are too large, or that the real one lacks, and can choose the wrong order.", "The moment on Ce is the spin alone, without the orbital moment, which opposes the spin and is usually larger."], "caution": "Some of these results are doubtful; see the notes after them.", "structure": {"cell": {"a": 7.115, "b": 12.109, "c": 8.053, "beta": 107.8}, "sites": [["K", "4g", 0, 0.1738, 0], ["Ce", "4h", 0, 0.3331, 0.5], ["Cr", "2c", 0, 0, 0.5], ["Se", "4i", 0.2312, 0, 0.3032], ["Se", "8j", 0.2228, 0.1516, 0.6995]], "relaxed_in": "r²SCAN+rVV10", "starting_structure": "a calculated one from the Alexandria database"}, "values": {"magnetic_order": "ferromagnetic", "kind_of_order_is_decided_in_this_method": false, "net_moment_μB_per_formula_unit": 4.0, "magnetisation_T": 0.14, "site_moments_μB": {"Ce": 0.61, "Cr": 2.96, "Se1": -0.06, "Se2": -0.06}, "spin_polarisation_at_fermi_level_percent": 100, "whole_band_gap_of_the_insulating_spin_eV": 1.91, "list_of_orders": [{"order": "parallel spins", "energy_meV_per_magnetic_atom": 0}, {"order": "spins opposed in none of the Cr–Cr pairs at 7.02 Å, none of the Ce–Ce pairs at 4.04 Å, all at 8.00 Å and none of the Ce–Cr pairs at 4.03 Å", "energy_meV_per_magnetic_atom": 0.1}, {"order": "spins opposed in half of the Cr–Cr pairs at 7.02 Å, all of the Ce–Ce pairs at 4.04 Å, half at 8.00 Å and none of the Ce–Cr pairs at 4.03 Å", "energy_meV_per_magnetic_atom": 5.5}, {"order": "spins opposed in all of the Cr–Cr pairs at 7.02 Å, none of the Ce–Ce pairs at 4.04 Å, none at 8.00 Å and all of the Ce–Cr pairs at 4.03 Å", "energy_meV_per_magnetic_atom": 5.7}, {"order": "Ce opposed to Cr (spins opposed in none of the Cr–Cr pairs at 7.02 Å, none of the Ce–Ce pairs at 4.04 Å, none at 8.00 Å and all of the Ce–Cr pairs at 4.03 Å)", "energy_meV_per_magnetic_atom": 8.8}]}, "ground_state": {"method": "r²SCAN+rVV10", "program": "dft", "energy_above_hull_meV_per_atom": 88}, "notes_on_the_results": {"notes": ["By their coarse meshes of k-points, the list's energies can be several meV off.", "The magnetic order is undecided, since the lowest states are too close to rank with confidence. One of them has opposed spins and no net moment, and the values are for another.", "This is the lowest state found from 13 collinear starts. The list's distances and energies, per Ce or Cr atom, are from rougher runs with fewer k-points, on the structure relaxed from parallel spins. With the full k-points, and relaxed only where that promised a gain, the best other state lies 0.1 meV per Ce or Cr atom higher. The list leaves out further states, from +5.7 up.", "The ground state's Fermi level lies less than 0.1 eV above a gap of about 0.8 eV, with 1 electron between them for every 11 atoms, and less than 0.1 eV below a gap of about 0.6 eV, with 1 hole between them for every 11 atoms. It is a half-metal, with its gap in the minority spin."]}}